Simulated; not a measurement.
{"formula": "C15H18Cl2O", "space_group": "C2", "property": "refractive index and optical absorption", "method": {"name": "r²SCAN+rVV10 by independent particles, moved to HSE06's gap, without excitons, local fields, phonons or spin–orbit coupling", "program": "dft", "known_error": "In our tests on three crystals of molecules or rare-gas atoms the refractive index was 6 to 9% too high, partly because their relaxed cells are denser than the measured ones."}, "notes": ["Local fields, which are strong in a molecule or a molecular ion, would lower the index most along its bonds, and can halve the birefringence, though they hardly changed a carbonate's.", "The onsets rest on HSE06's gap, which is too narrow in such crystals, and leave out excitons, which lower a real edge and so take back much of that error, or reverse it. In our two tests, that gap lay 0.3 and 0.4 eV above the measured edge of absorption.", "The remaining notes are on the crystal's structure and ground state.", "In a crystal of molecules, the gap in r²SCAN+rVV10 was typically 35 to 45% narrower than by G₀W₀ in our tests."], "structure": {"cell": {"a": 18.097, "b": 7.14, "c": 10.613, "beta": 91.2}, "sites": [["C", "4c", 0.0236, 0.0022, 0.2053], ["C", "4c", 0.0255, 0.938, 0.3291], ["C", "4c", 0.0419, 0.5, 0.8485], ["C", "4c", 0.0732, 0.9304, 0.1195], ["C", "4c", 0.0773, 0.8041, 0.3666], ["C", "4c", 0.0959, 0.4016, 0.769], ["C", "4c", 0.1246, 0.7957, 0.1572], ["C", "4c", 0.1278, 0.7318, 0.2815], ["C", "4c", 0.1492, 0.3858, 0.3093], ["C", "4c", 0.1619, 0.3308, 0.8032], ["C", "4c", 0.1905, 0.945, 0.6862], ["C", "4c", 0.1819, 0.5838, 0.3256], ["C", "4c", 0.2013, 0.2375, 0.3633], ["C", "4c", 0.2231, 0.7483, 0.6971], ["C", "4c", 0.2443, 0.0885, 0.74], ["H", "4c", 0.0113, 0.4274, 0.153], ["H", "4c", 0.0166, 0.1071, 0.8235], ["H", "4c", -0.0132, 0.9939, 0.396], ["H", "4c", 0.0316, 0.6409, 0.8118], ["H", "4c", 0.0622, 0.5111, 0.9454], ["H", "4c", 0.0723, 0.9791, 0.0227], ["H", "4c", 0.0787, 0.7544, 0.4634], ["H", "4c", 0.0954, 0.3801, 0.3541], ["H", "4c", 0.1381, 0.9541, 0.7357], ["H", "4c", 0.1387, 0.3597, 0.2086], ["H", "4c", 0.1628, 0.7421, 0.0888], ["H", "4c", 0.179, 0.9794, 0.5871], ["H", "4c", 0.1852, 0.6476, 0.6532], ["H", "4c", 0.1776, 0.0981, 0.3496], ["H", "4c", 0.1928, 0.6054, 0.4267], ["H", "4c", 0.2075, 0.2603, 0.4652], ["H", "4c", 0.2284, 0.7085, 0.7969], ["H", "4c", 0.2527, 0.0645, 0.8412], ["O", "4c", 0.2137, 0.2768, 0.7243], ["Cl", "4c", 0.0715, 0.3905, 0.6096], ["Cl", "4c", 0.1876, 0.3294, 0.9643]], "relaxed_in": "r²SCAN+rVV10", "starting_structure": "a measured one from the Crystallography Open Database"}, "values": {"refractive_index_at_long_wavelengths": 1.7, "electronic_permittivity": 2.88, "refractive_index_at_589_nm": 1.73, "refractive_index_at_589_nm_by_polarisation": {"along b": 1.66, "at 18° from a": 1.73, "at 19° from c": 1.79}, "birefringence_at_long_wavelengths": 0.121, "birefringence_at_589_nm": 0.132, "abbe_number": 34, "onset_of_direct_absorption_at_1_per_μm_eV": 5.23, "onset_above_band_gap_eV": 0.04, "onset_of_direct_absorption_at_10_per_μm_eV": 5.4, "direct_absorption_at_589_nm_per_μm": 0, "efficiency_of_an_ideal_solar_cell_0.5_μm_thick_by_direct_absorption_percent": 0.0}, "ground_state": {"method": "r²SCAN+rVV10", "program": "dft", "energy_above_hull_meV_per_atom": 156, "magnetic_order": "none"}, "notes_on_the_results": {"notes": ["Every transition is moved up by 0.94 eV, which makes the least direct gap 5.21 eV, as in HSE06. The band gap in HSE06 is 5.19 eV, and without phonons nothing is absorbed between the two.", "The transition across r²SCAN+rVV10's least direct gap, at Γ, is weak: its Kane energy 2|p|²/m is 0.08 eV, as a mean over polarisations. The first transition at that point whose mean Kane energy is 1 eV or more lies 0.44 eV higher.", "The polarisations' onsets lie close together: their spread, from where one reaches 1 per μm to where all do, is 0.06 eV.", "Up to 12 eV, the mean ε₂, smoothed by 0.1 eV, has peaks of 4.5 at 6.3 eV, 0.92 at 7.6 eV and 2.1 at 9.6 eV.", "The remaining notes are on the crystal's structure and ground state.", "Its volume ends 8% smaller than in the measured structure from which it began. The calculation leaves out thermal and zero-point expansion."]}, "run_times": {"this_property": ["HSE06 single point with band energies (72 atoms, 10 k-points, bands at 4 k-points): 52 s on 32 vCPUs (Intel Xeon).", "r²SCAN+rVV10 single point with independent-particle optics (72 atoms, 24 k-points, 12-point k-mesh for the optics, 267 bands, k·p interpolation between the k-points): 92 s on 16 vCPUs (Intel Xeon).", "r²SCAN+rVV10 single point with independent-particle optics (72 atoms, 24 k-points, 1 k-point for the optics, 107 empty bands): 79 s on 16 vCPUs (Intel Xeon).", "Together these used 73 vCPU-minutes."]}}